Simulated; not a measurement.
{"formula": "Li2CdRuF8", "space_group": "Cmmm", "property": "band gap", "method": {"name": "HSE06, without phonons or spin–orbit coupling", "program": "our DFT code", "known_error": "In our one test on a magnet of a 4d or 5d metal HSE06's gap was about 2 eV wider than the measured one, and in 44 magnetic insulators of 3d metals it missed by 0.7 eV on average."}, "notes": ["Whether the gap is direct is judged in the zone of the magnetic cell, which is twice as large as the crystal's primitive cell and folds its bands.", "Excitations within a partly filled d shell can absorb light far below this gap.", "The remaining notes are on the crystal's structure and ground state.", "r²SCAN can choose the wrong magnetic order, or give one to a crystal that really has none."], "caution": "The crystal's structure or ground state is in some doubt; see the notes after the results.", "values": {"band_gap_eV": 2.92, "gap_type": "direct", "least_direct_gap_eV": 2.92}, "structure": {"cell": {"a": 6.393, "b": 6.746, "c": 6.751}, "sites": [["Li", "4k", 0, 0, 0.2131], ["Cd", "2b", 0.5, 0, 0], ["Ru", "2c", 0.5, 0, 0.5], ["F", "4i", 0, 0.1866, 0], ["F", "4j", 0, 0.2229, 0.5], ["F", "8o", 0.2961, 0, 0.2835]], "relaxed_in": "r²SCAN", "starting_structure": "a calculated one from the Alexandria database"}, "ground_state": {"method": "r²SCAN", "program": "our DFT code", "energy_above_hull_meV_per_atom": 51, "band_gap_eV": 1.08, "magnetic_order": "antiferromagnetic"}, "repeats": [{"of": "relaxation and ground state", "report": ["VASP relaxed Li₂CdRuF₈ again in r²SCAN, from our DFT code's structure but with its own starting spins, with VASP's own PAW files and energies of the elements. Our DFT code's values are in brackets.", "It has space group Cmmm, with a = 6.407 Å (6.393 Å), b = 6.744 Å (6.746 Å), c = 6.747 Å (6.751 Å), and no atom shifted by more than 0.008 Å within the cell.", "Formation energy: −2.512 eV per atom (−2.502).", "Volume: 12.15 Å³ per atom (12.13).", "Gap in HSE06: 2.76 eV (2.92).", "Gap in r²SCAN: 0.95 eV (1.08).", "Net moment: 2.00 μB per formula unit (0.00).", "Largest site moment: 1.14 μB (1.13).", "Magnetism: undecided, since the lowest states are too close to rank with confidence. One has opposed spins and no net moment, and the results here are for another, which is ferromagnetic, with a net moment of 2.00 μB per formula unit (μ₀M = 0.160 T). The moments within atomic spheres, whose radii are about 0.4 of each atom's shortest bond and so grow with it, are Ru 1.14, F2 0.13 μB.", "No state is clearly lower than this one, of those found from seven collinear starts. On the structure relaxed from parallel spins, rougher runs with fewer k-points give the states these energies in meV per Ru, by the share of Ru–Ru pairs that are opposed: all at 4.65 Å and half at 6.75 Å, −11.0; half at 4.65 Å and half at 6.75 Å, −7.0; all at 4.65 Å and none at 6.75 Å, −4.9; half at 4.65 Å and all at 6.75 Å, −4.2; parallel, 0. With the full k-points, and relaxed only where that promised a gain, the best other state lies 4.9 meV per Ru lower. That is within these runs' error, and here parallel spins are shown. The gap depends on the order: in r²SCAN and on the same k-points, the other state, with opposed spins and no net moment, has a gap that is 0.13 eV wider. The list leaves out further states, from −0.1 up.", "The rougher runs and the final ones disagree by far more than their k-points explain, so they probably reached different fillings of the orbitals. So the differences from parallel spins in the list aren't couplings of the spins and aren't counted as such, and the order is in doubt."], "run_times": {"this_calculation": ["The learned potential PET-OMat, finite-difference Hessian to precondition DFT's relaxation (12 atoms): 8 s on 4 vCPUs (Intel Xeon)."]}}], "notes_on_the_results": {"notes": ["The remaining notes are on the crystal's structure and ground state.", "The ground state leaves out spin–orbit coupling, which is strong on Ru, and can change or remove the moments, and with them the order and any gap."]}, "run_times": {"this_property": ["Our DFT code, HSE06 single point with band energies (24 atoms, 32 k-points, bands at 3 k-points, spin-polarised): 73 s on 16 vCPUs (Intel Xeon)."]}}